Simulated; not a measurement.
{"material": "rutile TiO₂ with 1 Mg for Ti and 1 O vacancy in 8 formula units, in the lowest arrangement found, as a (101) film clamped to the lattice of RuO₂", "wanted": "its permittivity, soft modes and gap, as a capacitor's dielectric", "series": ["rutile TiO₂ with 1 Mg for Ti and 1 O vacancy in 8 formula units, in the lowest arrangement found, as a (hkl) film clamped to the lattice of RuO₂: the film's plane changes", "rutile TiO₂ with 1 Mg for Ti and 1 O vacancy in 8 formula units, in the lowest arrangement found, as a (101) film clamped to the lattice of an electrode: the electrode changes"], "method": "Plane-wave PAW DFT in VASP 6.6.1 (a patched build, r10), at 0 K and without spin, in a neutral periodic cell, Ti₇MgO₁₅. It has a cutoff of 600 eV, mostly the GW potentials, a correction for Pulay stress, and 16 k-points, moved a quarter of a step off Γ. The learned potential PET-MAD relaxed all 5 distinct arrangements of the added and missing atoms, and the film keeps the stress-free cell's. It then searched for distortions from 33 shaken starts, and PBEsol relaxed its lowest minimum. The arrangements had two searches, of which the second and longer favoured symmetric ones, and replaced the first only if PBEsol put it 3 meV per formula unit lower. Each functional relaxed the atoms and the lattice itself, and went on downhill wherever a vibration at Γ was unstable, alone or with a strain, whose stiffness was taken from the learned potential. So only distortions with this cell's period were tried. The film is a bulk cell with no surfaces, which can stretch and shear out of its plane. Its strain is counted from the stress-free cell's lattice in the same functional, with the shear that its dopants' order gives it, and is positive in tension. The electrode gives only its lattice, which is relaxed in that functional without spin. The misfit is between the two crystals' lattices, each averaged to its ideal phase's symmetry. Force constants are by central differences: along all 66 directions in PBEsol, and along the soft and polar ones (13 in r²SCAN+rVV10 and 12 in the LDA) in the others, with PBEsol's between the rest. Optical permittivities and Born charges are by perturbation theory, which VASP doesn't have for meta-GGAs. So each permittivity that is labelled r²SCAN+rVV10 has that functional's structure and forces, but PBEsol's optical part and Born charges on that structure. For fields of 1 MV/cm, the atoms are relaxed at fixed strain under the field's forces on their zero-field Born charges, with the symmetry that the field leaves. Gaps are on a finer mesh through Γ. A hybrid's is for the r²SCAN+rVV10 structure, as PBEsol's gap there plus the hybrid's change from it on a coarse mesh. The dielectric-dependent hybrid is PBE0 with its share of exact exchange set to 1 over PBEsol's mean optical permittivity there.", "definitions": "Permittivities are relative and at fixed strain, for one domain with classical ions at 0 K, and have no part from moving walls, hopping defects or carriers. a, b and c are the conventional axes of the ideal rutile structure, as this cell deforms them. Where it shears them, values along a, b and c are along the three perpendicular directions that lie nearest to them. A mean is a third of the trace. A numerical range is for every force constant being 0.1 eV/Å² stiffer or softer, and a permittivity is given as over a value where a direction that carries a dipole is too flat to resolve. The permittivity between two fields is the change in electric displacement over the change in field, each applied to the relaxed cell. An axis's soft mode is the lowest transverse vibration that gives at least a tenth of the ions' permittivity along it, or else the one that gives most. Where several give about a tenth, a slight change in the forces can change which that is. Even with no strain, a film's plane can split equal vibrations, and so their share. A negative frequency is an imaginary one. A polar distortion is one that allows a polarisation which the ions on their ideal sites wouldn't, and may be only a dopant's off-centring. Shifts are from the nearest ideal sites, less the anions' mean shift. Their polarisation has no part from the electrons, and includes that of the atoms that move around a dopant or vacancy, which isn't ferroelectricity. Space groups hold within 0.012 Å, and coordinations are Hoppe's effective ones. A cell's framework is the bonds of the cations on Ti's sites, up to 1.3 times each one's mean length. The cell counts as its phase while it keeps most of the ideal framework's bonds, gains few others, and keeps roughly its shape, so it may be tilted, distorted, or rebuilt around a dopant.", "known_errors": ["Against measurements, where the first method is judged by marks that were set beforehand. In these checks alone, a cell with any polar distortion counts as having a 1/ε of 0, since none of the measured crystals is ferroelectric.", "1/ε of rutile, anatase, SnO₂ and GeO₂ at room temperature, in r²SCAN+rVV10, PBEsol and the LDA: 7 values are off by a mean 27%, 31% and 21%, or with signs −23%, −31% and −19% (mark 20%). That misses.", "1/ε of rutile, titanates and BaZrO₃ under 50 K, in r²SCAN+rVV10, PBEsol and the LDA: 6 values are off by a mean 32%, 49% and 31%, or with signs −27%, −49% and −2.7% (mark 20%). That misses.", "1/ε between undoped oxides or their axes, in r²SCAN+rVV10, PBEsol and the LDA: 20 changes are off by 23%, 24% and 26% of their mean size (mark 50%); the sign is right in 20, 20 and 20 of 20 (mark 80%). That passes. Scored again afterwards, with each polar cell's own permittivity: 20 changes are off by 24%, 26% and 26% of their mean size; the sign is right in 20, 19 and 20 of 20.", "1/ε with doping or alloying, in rutile, perovskites and MgO, where Al in rutile has only a sign, in r²SCAN+rVV10, PBEsol and the LDA: 7 changes are off by 132%, 122% and 136% of their mean size (mark 50%); the sign is right in 8, 5 and 7 of 10 (mark 80%). That misses. Scored again afterwards, with each polar cell's own permittivity: 7 changes are off by 62%, 72% and 63% of their mean size; the sign is right in 8, 6 and 7 of 10.", "Anatase's soft mode under strain, with no measurement on strained rutile, in r²SCAN+rVV10, PBEsol and the LDA: 3 changes are off by 113%, 121% and 62% of their mean size (mark 50%); the sign is right in 3, 3 and 3 of 3 (mark 100%). That misses.", "SrTiO₃'s permittivity between ±1 MV/cm at room temperature, from a fit that is probably extrapolated, and which of two directions in rutile a field lowers more, in r²SCAN+rVV10, PBEsol and the LDA: 1 value is off by 39%, 54% and 17%, or with signs 39%, 54% and 17% (mark 30%); the sign is right in 1, 1 and 1 of 1 (mark 100%). That misses.", "Undoped oxides' soft modes at room temperature, in r²SCAN+rVV10, PBEsol and the LDA: 11 values are off by a mean 17%, 27% and 15%, or with signs −14%, −27% and −9% (mark 15%). That misses.", "Lattice constants from rutile to RuO₂, IrO₂ and SnO₂, in r²SCAN+rVV10, PBEsol and the LDA: 6 changes are off by 10%, 17% and 16% of their mean size (mark 20%); the sign is right in 6, 6 and 6 of 6 (mark 100%). That passes.", "Undoped oxides' lattice constants at room temperature, in r²SCAN+rVV10, PBEsol and the LDA: 12 values are off by a mean 0.2%, 0.3% and 1.2%, or with signs −0.2%, −0.3% and −1.2% (mark 0.5%). That passes.", "Undoped oxides' optical permittivity, which for the first method is PBEsol's on its structure, in r²SCAN+rVV10, PBEsol and the LDA: 7 values are off by a mean 15%, 16% and 15%, or with signs 15%, 16% and 15% (mark 10%). That misses.", "Undoped oxides' gaps, mostly optical ones, in HSE06, the dielectric-dependent hybrid, r²SCAN+rVV10, PBEsol and the LDA: 18 values are off by a mean 8%, 6%, 29%, 42% and 40%, or with signs −2.6%, 3.0%, −29%, −42% and −40% (mark 10%); 11 changes are off by 38%, 20%, 38%, 48% and 43% of their mean size (mark 50%); the sign is right in 10, 11, 10, 9 and 10 of 11 (mark 80%). That passes.", "Undoped rutile TiO₂ is much too soft here. Its permittivity in r²SCAN+rVV10 is about 270 along a and 440 along c, against a measured 90 and 167 at room temperature, and 115 and 251 at 4 K (Samara and Peercy). So it probably turns polar too readily with strain or dopants. In PBEsol even the stress-free crystal distorts, by its vibration at (½, ½, ¼), which the real one doesn't.", "A ferroelectric cell's permittivity is that of one frozen domain. So a dopant or strain that makes it more polar can lower it here, and yet raise it at room temperature, by bringing the Curie point nearer. No such permittivity has a check against measurements.", "A finer k-mesh moved a soft mode's force constant by up to 0.1 eV/Å² in rutile, anatase and SrTiO₃, which is about 3% of a permittivity of 100, and 30% of one of 1,000. Equivalent axes can differ by as much. Four cases were repeated whole on finer meshes, which moved their gaps by under 1%.", "In the first 63 repeats in Quantum ESPRESSO, with other potentials, PBEsol's 1/ε differed by a median 3%. Soft crystals differed more: KTaO₃'s permittivity was about 330 here and 2,500 there, and BaO's 109 and 75.", "A doped cell is one arrangement, and not an average over them. So the arrangement, and the cell's shape, can decide the sign of a change, and of a trend with the share.", "The learned potential slightly favours polar forms. Of the first 135 cells that were searched again from another seed, two ended lower, by 1 and 4 meV per formula unit. "], "doubts": ["Some of these results are doubtful; see the notes after them."], "static_permittivity_normal_to_the_film": {"r²SCAN+rVV10": 76.9, "PBEsol": 91.6, "LDA": 70.3}, "static_permittivity_along_a_b_c": {"r²SCAN+rVV10": [63.7, 57.6, 83.6], "PBEsol": [66.1, 62.4, 105], "LDA": [60.2, 54.0, 75.3]}, "mean_static_permittivity": {"r²SCAN+rVV10": 68.3, "PBEsol": 77.8, "LDA": 63.2}, "principal_static_permittivities": {"r²SCAN+rVV10": [56.3, 64.2, 84.5], "PBEsol": [59.6, 68.4, 105], "LDA": [52.0, 61.5, 76.0]}, "optical_permittivity_along_a_b_c": {"PBEsol on the r²SCAN+rVV10 structure": [6.24, 6.07, 6.87], "PBEsol": [6.18, 6.04, 6.84], "LDA": [6.29, 6.11, 6.92]}, "normal to the film": {"static_permittivity's_numerical_range": {"r²SCAN+rVV10": [74.3, 79.8], "PBEsol": [87.5, 96.3], "LDA": [68.2, 72.6]}, "permittivity_between_fields_of_±1_MV_per_cm": {"r²SCAN+rVV10": 76.2, "PBEsol": 89.8, "LDA": 69.6}, "polarisation_gained_in_each_field_uC_per_cm2": {"r²SCAN+rVV10": [6.71, 6.62], "PBEsol": [7.87, 7.85], "LDA": [6.16, 5.99]}, "energy_stored_in_each_field_J_per_cm3": {"r²SCAN+rVV10": [3.34, 3.27], "PBEsol": [3.88, 3.85], "LDA": [3.07, 2.95]}}, "soft_mode_along_a_b_c_per_cm": {"r²SCAN+rVV10": [93, 125, 125], "PBEsol": [83, 83, 95], "LDA": [91, 91, 131]}, "its_share_of_the_ions'_permittivity": {"r²SCAN+rVV10": [0.15, 0.17, 0.1], "PBEsol": [0.14, 0.12, 0.21], "LDA": [0.13, 0.1, 0.5]}, "the_cell's_lowest_and_highest_optical_vibration_per_cm": {"PBEsol": [60, 850]}, "gap_eV": {"r²SCAN+rVV10": 2.58, "PBEsol": 2.2, "LDA": 2.19, "HSE06": 3.78, "dielectric-dependent hybrid": 3.63}, "dielectric-dependent_hybrid's_share_of_exact_exchange": 0.156, "space_group": {"r²SCAN+rVV10": "P1, whose arrangement is itself polar", "PBEsol": "P1, whose arrangement is itself polar", "LDA": "P1, whose arrangement is itself polar"}, "a_b_c_A": {"r²SCAN+rVV10": [4.611, 4.466, 2.997], "PBEsol": [4.619, 4.467, 2.992], "LDA": [4.581, 4.431, 2.967]}, "angles_deg": {"r²SCAN+rVV10": [90.1, 88.6, 88.6], "PBEsol": [90.1, 88.3, 88.5], "LDA": [90.0, 88.5, 88.6]}, "volume_per_formula_unit_A3": {"r²SCAN+rVV10": 30.85, "PBEsol": 30.84, "LDA": 30.09}, "mean_polar_shift_of_Ti_along_a_b_c_A": {"r²SCAN+rVV10": [-0.002, 0.002, -0.087], "PBEsol": [-0.007, 0.005, -0.092], "LDA": [-0.001, 0.005, -0.089]}, "polarisation_of_the_ions'_shifts_by_formal_charges_uC_per_cm2": {"r²SCAN+rVV10": 14.4, "PBEsol": 15.4, "LDA": 15.0}, "as_a_film": {"normal_along_a_b_c": [0.54, -0.01, 0.84], "electrode's_a_c_A": {"r²SCAN+rVV10": [4.466, 3.106], "PBEsol": [4.466, 3.094], "LDA": [4.43, 3.077]}, "strain_of_a_c_that_sets_the_plane_percent": {"r²SCAN+rVV10": [-2.88, 4.16], "PBEsol": [-3.11, 4.05], "LDA": [-2.95, 4.24]}, "mean_stress_in_the_plane_GPa": {"r²SCAN+rVV10": -5.6, "PBEsol": -5.8, "LDA": -5.6}, "energy_over_the_stress-free_cell_meV_per_formula_unit": {"r²SCAN+rVV10": 19.9, "PBEsol": 23.4, "LDA": 20.0}}, "what_explains_them_in_r²SCAN+rVV10": {"by_element": {"Mg": {"mean_bond_A": 1.976, "shortest_bond_A": 1.955, "coordination": 5.0, "largest_shift_A": 0.12, "mean_PBEsol_born_charge_along_a_b_c_e": [2.39, 2.35, 2.37]}, "Ti": {"mean_bond_A": 1.923, "shortest_bond_A": 1.755, "coordination": 5.5, "largest_shift_A": 0.39, "mean_PBEsol_born_charge_along_a_b_c_e": [5.71, 5.5, 6.42]}, "O": {"largest_shift_A": 0.19, "mean_PBEsol_born_charge_along_a_b_c_e": [-2.82, -2.72, -3.15]}}, "framework's_bonds": {"ideal": 45, "lost": 0, "new": 0}, "cations_on_the_sites_beside_each_anion_vacancy": ["Mg Ti Ti"], "valence_edge": {"over_the_mean_potential_at_the_oxygen_cores_eV": 122.62, "elements'_shares": {"O": 0.98}}, "conduction_edge": {"over_the_mean_potential_at_the_oxygen_cores_eV": 125.19, "elements'_shares": {"Ti": 0.93, "O": 0.06}}}, "changes": {"from": "rutile TiO₂ with 1 Mg for Ti and 1 O vacancy in 8 formula units, in the lowest arrangement found, stress-free", "1000 over the mean static permittivity": {"r²SCAN+rVV10": 1.9, "PBEsol": 3.2, "LDA": 1.6, "methods_agree_on_the_sign": "yes"}, "the gap, in eV": {"r²SCAN+rVV10": 0.0, "PBEsol": -0.01, "LDA": 0.0, "HSE06": 0.0, "dielectric-dependent hybrid": -0.02, "methods_agree_on_the_sign": "too close to tell"}}, "r²SCAN+rVV10_structure": {"cell_A": [[4.667, 4.516, -0.108], [4.552, -4.416, -0.113], [-4.9, -0.037, -5.877]], "fractional_positions": {"Mg": "0.3567 0.8623 0.7273", "Ti": "0.1219 0.6330 0.2650; 0.8923 0.3905 0.7796; 0.2350 0.2500 0.5066; 0.6217 0.1474 0.2945; 0.0599 0.0025 0.0000; 0.7392 0.7455 0.4935; 0.4959 0.4930 0.9874", "O": "0.3837 0.1779 0.7446; 0.3702 0.5664 0.7498; 0.0318 0.7461 0.4781; 0.4414 0.7338 0.4778; 0.1061 0.3113 0.2381; 0.1143 0.9264 0.2342; 0.1993 0.4925 0.9999; 0.8711 0.0707 0.7563; 0.8771 0.6861 0.7559; 0.5498 0.2626 0.5101; 0.9446 0.2480 0.5095; 0.6351 0.4158 0.2426; 0.3362 0.0081 0.0061; 0.6204 0.8242 0.2461; 0.8013 0.5057 0.9970"}}, "notes_on_the_results": {"doubts": ["The dopants have one of several orientations to the film, the same at every strain. In the stress-free cell, PBEsol's permittivity is 113 normal to this plane, and 113 to 133 over the planes that are equivalent without dopants or distortions.", "Since the film keeps the shear of its dopants' order, lengths in its plane differ by up to 1.0% in r²SCAN+rVV10 from those of an unsheared film on that electrode, whose permittivity could differ by tens of percent.", "In PBEsol the cell is polar, so its permittivity may be a frozen ferroelectric's, and far from that at room temperature."]}, "run_times": ["a search with the learned potential PET-MAD, 3 runs (12 to 23 atoms): 31 to 94 s each on 16 vCPUs (AMD EPYC, Intel Xeon).", "a search with the learned potential PET-MAD (23 atoms): 130 s on 32 vCPUs (AMD EPYC).", "PBEsol relaxation in VASP, 7 runs (12 to 23 atoms): 210 to 376 s each on 16 vCPUs (AMD EPYC).", "PBEsol forces on displaced atoms in VASP, 16 runs (23 atoms): 680 to 1,179 s each on 16 vCPUs (AMD EPYC, Intel Xeon).", "r²SCAN+rVV10 relaxation in VASP, 3 runs (12 to 23 atoms): 862 to 1,300 s each on 16 vCPUs (AMD EPYC, Intel Xeon).", "PBEsol permittivity and Born charges by perturbation theory in VASP, 3 runs (23 atoms): 821 to 929 s each on 16 vCPUs (AMD EPYC, Intel Xeon).", "r²SCAN+rVV10 forces on displaced atoms in VASP, 12 runs (23 atoms): 421 to 1,053 s each on 16 vCPUs (AMD EPYC).", "r²SCAN+rVV10 relaxation under constant forces in VASP, 2 runs (23 atoms): 1,321 to 1,322 s each on 16 vCPUs (AMD EPYC, Intel Xeon).", "r²SCAN+rVV10 levels on a fine mesh in VASP (23 atoms): 320 s on 16 vCPUs (Intel Xeon).", "PBEsol relaxation under constant forces in VASP, 2 runs (23 atoms): 334 to 406 s each on 16 vCPUs (AMD EPYC).", "PBEsol levels on a fine mesh in VASP, 3 runs (23 atoms): 217 to 324 s each on 16 vCPUs (AMD EPYC).", "LDA relaxation in VASP, 3 runs (12 to 23 atoms): 397 to 546 s each on 16 vCPUs (AMD EPYC).", "LDA forces on displaced atoms in VASP, 4 runs (23 atoms): 150 to 874 s each on 16 vCPUs (AMD EPYC, Intel Xeon).", "LDA permittivity and Born charges by perturbation theory in VASP (23 atoms): 990 s on 16 vCPUs (Intel Xeon).", "LDA relaxation under constant forces in VASP, 2 runs (23 atoms): 168 to 211 s each on 16 vCPUs (Intel Xeon).", "LDA levels on a fine mesh in VASP (23 atoms): 201 s on 16 vCPUs (AMD EPYC).", "HSE06 single point in VASP, 2 runs (23 atoms): 557 to 596 s each on 32 vCPUs (AMD EPYC).", "dielectric-dependent hybrid single point in VASP (23 atoms): 414 s on 32 vCPUs (AMD EPYC)."]}